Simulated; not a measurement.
{"formula": "Fe2PtGe", "space_group": "P4/mmm", "property": "relaxed structure and formation energy", "method": {"name": "r²SCAN", "program": "dft", "known_error": "On magnetic metals in our tests, it missed measured formation enthalpies by 0.08 eV per atom and volumes by 2% on average. Its competing phases and elements may have used any of our builds. Put on one zero, their energies agreed within 0.13 meV per atom in nine of ten, but about one magnetic run in fifty ended in another state."}, "notes": ["A learned potential took the relaxation's first steps, and DFT finished it. No distortion of lower symmetry was looked for, except any that an order of spins or orbitals brings, so the crystal may be unstable against one.", "The values with spin–orbit coupling rest on a further run, with no atom moved and the spins started along c. All the others leave it out.", "The hull is built from a list of measured and predicted phases of these elements, in the same method. Most of those were relaxed by a learned potential and then loosely by DFT, which in a few left the potential's cell as it was.", "In our tests the cohesive energies of 22 transition metals missed by 0.4 eV per atom on average, and a compound carries its elements' errors in proportion.", "The states at the Fermi level are averaged over about 0.1 eV.", "The formation energy is relative to ferromagnetic bcc Fe, fcc Pt and diamond Ge.", "Our list of phases has no other structure of this formula, so none was compared.", "r²SCAN puts the magnetic metals Cr, Fe and Co too low in energy beside many of their compounds, so one that has been made can seem unstable, most of all where that element is among its competing phases. In our tests, the formation energies of CoSb, Co₂P, Zr₂Co, HfCo₂, FeGe, FeSi and Cr₃Si lay about 0.1 to 0.2 eV per atom above measured ones, but those of Pt's alloys with Cr or Fe (CrPt₃, FePt, FePt₃ and Fe₃Pt) lay about as far below.", "r²SCAN can give a metal moments that are too large, or that the real one lacks, and can choose the wrong order."], "structure": {"cell": {"a": 3.687, "c": 4.001}, "sites": [["Fe", "2e", 0, 0.5, 0.5], ["Pt", "1a", 0, 0, 0], ["Ge", "1c", 0.5, 0.5, 0]], "relaxed_in": "r²SCAN", "before_relaxation": {"source": "a calculated one from the Alexandria database", "space_group": "P4/mmm", "cell": {"a": 3.696, "c": 3.971}, "sites": [["Fe", "2e", 0, 0.5, 0.5], ["Pt", "1a", 0, 0, 0], ["Ge", "1c", 0.5, 0.5, 0]]}}, "values": {"formation_energy_eV_per_atom": -0.17, "energy_above_hull_meV_per_atom": 86, "cohesive_energy_eV_per_atom": 4.89, "band_gap_eV": 0.0, "states_at_fermi_level_per_eV_per_atom": 0.59, "unenhanced_sommerfeld_coefficient_mJ_per_K2_per_mol_of_atoms": 1.38, "density_g_per_cm3": 11.58, "volume_Å3_per_atom": 13.6, "magnetic_order": "ferromagnetic", "kind_of_order_is_decided_in_this_method": true, "net_moment_μB_per_formula_unit": 5.77, "formation_energy_with_spin_orbit_eV_per_atom": -0.162, "band_gap_with_spin_orbit_eV": 0.0, "states_at_fermi_level_with_spin_orbit_per_eV_per_atom": 0.57, "dimensions_of_bonding": 3, "is_polar": false, "nearest_neighbours_Å": {"Fe–Fe": 2.61, "Pt–Ge": 2.61}, "neighbours": {"Fe": "4 Fe at 2.61 Å, 4 Pt at 2.72 Å and 4 Ge at 2.72 Å [cuboctahedron]", "Pt": "4 Ge at 2.61 Å and 8 Fe at 2.72 Å [cuboctahedron]", "Ge": "4 Pt at 2.61 Å and 8 Fe at 2.72 Å [cuboctahedron]"}, "shortest_distances_of_other_pairs_Å": {"Pt–Pt": 3.69, "Ge–Ge": 3.69}, "lowest_mixture_of_other_formulas": [{"formula": "Fe5Pt", "space_group": "Cmmm", "share_of_atoms": 0.375, "formation_energy_eV_per_atom": -0.16, "structure_is_from": "Alexandria"}, {"formula": "PtGe", "space_group": "Pnma", "share_of_atoms": 0.375, "formation_energy_eV_per_atom": -0.471, "structure_is_from": "the Materials Project"}, {"formula": "Fe3Ge", "space_group": "Pm-3m", "share_of_atoms": 0.25, "formation_energy_eV_per_atom": -0.075, "structure_is_from": "the Materials Project"}], "energy_above_that_mixture_meV_per_atom": 86}, "run_times": {"relaxation_and_ground_state": ["The learned potential PET-OMat, first guess at the structure, which DFT may not use (4 atoms): 8 s on 4 vCPUs (AMD EPYC).", "r²SCAN single point, 12 runs: from 4 s (4 atoms, 144 k-points, spin-polarised) to 25 s (16 atoms, 192 k-points, spin-polarised, light settings) on 4 vCPUs, summing to 2.5 min.", "r²SCAN single point, 2 runs (spin-polarised): 15 s (16 atoms, 192 k-points, light settings) and 15 s (8 atoms, 1,960 k-points) on 16 vCPUs (AMD EPYC).", "r²SCAN relaxation (4 atoms, 686 k-points, spin-polarised, 5 steps): 12 s on 4 vCPUs (AMD EPYC).", "r²SCAN relaxation, 7 runs (spin-polarised): from 9 s (8 atoms, 384 k-points, 5 steps) to 26 s (8 atoms, 1,960 k-points, 4 steps) on 16 vCPUs (AMD EPYC), summing to 1.9 min.", "r²SCAN single point with band energies (4 atoms, 3,920 k-points, bands at 343 k-points, spin-polarised): 12 s on 16 vCPUs (AMD EPYC).", "r²SCAN single point with density of states (4 atoms, 2,662 k-points, spin-polarised): 14 s on 4 vCPUs (AMD EPYC).", "r²SCAN+SOC single point with density of states (4 atoms, 2,662 k-points): 22 s on 16 vCPUs (Intel Xeon).", "Together these used 59 vCPU-minutes."]}}